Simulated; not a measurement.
{"material": "amorphous Si₅₀Ge₂₀Se₃₀", "nominal_atomic_percent": {"Ge": 20.0, "Se": 30.0, "Si": 50.0}, "how_its_cells_were_made": "A learned potential (a NEP) cooled 6 melts of about 100 atoms (starting temperature 1200 K) at 0.7 K/ps, under 0.3 GPa, and another, PET-MAD, annealed them. VASP, in r²SCAN+rVV10 without spin, then relaxed each glass's atoms and volume at 0 K. The melts were cooled under a load, which was chosen to bring six trial glasses near their measured densities. So fast a quench leaves more disorder than a real glass has, and the composition may really crystallise or unmix.", "cell": "Number 6 of 6. One cell's values scatter about the glass's.", "atoms_in_the_cell": {"Ge": 20, "Se": 30, "Si": 50}, "structure": {"method": "A learned potential's quench, last relaxed in r²SCAN+rVV10 by our DFT code.", "cubic_cell_side_angstrom": 13.437, "positions_angstrom": {"Ge": [[6.6, 0.88, 11.2], [5.07, 7.16, 11.3], [10.88, 7.66, 11.33], [0.37, 0.45, 4.33], [10.6, 4.26, 1.29], [12.37, 9.15, 0.97], [1.12, 6.33, 6.92], [13.17, 6.03, 3.12], [4.02, 11.06, 1.37], [2.53, 10.13, 3.07], [5.32, 10.93, 5.35], [8.59, 7.75, 12.43], [10.26, 1.4, 4.04], [9.0, 0.26, 5.82], [2.49, 4.05, 0.67], [13.39, 6.98, 0.9], [3.48, 0.07, 1.15], [5.15, 9.6, 10.68], [5.75, 10.93, 7.78], [7.39, 9.8, 11.8]], "Se": [[10.22, 0.32, 0.34], [6.45, 8.68, 8.52], [8.41, 4.41, 10.92], [1.33, 5.96, 11.09], [9.04, 10.82, 10.32], [12.08, 0.53, 9.58], [11.96, 4.74, 9.25], [8.91, 6.9, 6.99], [9.06, 10.19, 6.76], [3.53, 1.42, 6.62], [11.71, 9.84, 12.28], [5.6, 2.39, 9.44], [8.95, 3.38, 7.06], [0.77, 13.04, 12.16], [2.62, 4.15, 4.66], [12.51, 10.12, 4.39], [12.57, 12.7, 6.09], [1.94, 10.6, 6.64], [2.9, 12.69, 9.62], [5.68, 5.23, 7.1], [12.58, 2.92, 12.29], [6.73, 1.13, 5.87], [2.24, 9.04, 9.51], [4.34, 1.02, 12.49], [9.07, 0.15, 8.22], [12.62, 7.77, 7.19], [7.19, 8.04, 4.41], [11.65, 5.86, 13.05], [3.23, 9.81, 12.91], [7.61, 11.53, 0.06]], "Si": [[8.86, 11.5, 4.92], [3.85, 7.57, 13.33], [11.02, 6.47, 6.14], [11.02, 4.33, 7.18], [5.01, 7.44, 7.19], [4.23, 1.31, 3.05], [7.61, 4.54, 3.69], [8.26, 2.33, 2.94], [10.95, 13.09, 2.42], [10.46, 8.79, 2.41], [1.95, 6.25, 13.28], [8.71, 7.66, 1.33], [6.17, 4.32, 0.05], [10.52, 10.92, 3.39], [3.85, 3.57, 10.3], [6.83, 11.84, 3.72], [12.45, 2.41, 4.31], [12.68, 3.77, 2.44], [4.17, 3.37, 12.61], [3.45, 5.88, 10.1], [0.5, 2.78, 0.69], [13.14, 0.86, 7.59], [3.33, 7.89, 3.7], [9.32, 5.76, 2.61], [6.51, 0.77, 3.62], [2.76, 0.42, 4.71], [12.71, 2.93, 6.56], [7.05, 5.96, 12.02], [0.25, 10.52, 2.44], [7.67, 2.8, 12.46], [3.74, 3.63, 2.71], [3.36, 10.8, 8.44], [13.29, 12.8, 2.3], [8.12, 11.54, 8.37], [6.69, 8.41, 2.2], [2.0, 0.84, 8.19], [0.48, 4.23, 8.09], [4.78, 7.1, 1.99], [1.7, 6.27, 4.52], [7.78, 5.09, 6.07], [1.12, 0.52, 0.76], [5.07, 8.56, 5.17], [9.2, 2.36, 0.74], [3.09, 11.54, 4.93], [1.77, 2.71, 9.55], [2.93, 7.23, 8.26], [5.67, 4.9, 2.3], [6.35, 10.68, 1.75], [0.24, 1.49, 10.93], [11.0, 6.91, 3.82]]}}, "density": {"method": "The volume that VASP's r²SCAN+rVV10 gave after the learned potential's quench.", "known_error": "It was about 4% under the measured density in 32 chalcogenide glasses and films.", "g_per_cm3": 3.58}, "thermal_conductivity": {"method": "Calculated by the harmonic theory of Allen and Feldman, in r²SCAN+rVV10 without spin, by our plane-wave PAW DFT code. That relaxed the cell's atoms again at its volume, to 0.003 eV/Å, and found its force constants by perturbation theory, at 300 eV and Γ. They were interpolated to 4×4×4 wavevectors, with the long-ranged forces of the Born charges. A mode's diffusivity sums its couplings to the others by the heat flux, and we gave that sum's delta function a Gaussian's standard deviation of 0.71 meV, which is four spacings of the lower half of the modes. The modes have Bose–Einstein statistics, and the structure is frozen at every temperature. Anharmonicity, the long free paths of sound waves, any electrons' heat and a film's interfaces are left out.", "known_error": "It usually reads low, and it failed its check on changes. For about 35 chalcogenide glasses and films at room temperature, it gave a median of about 0.75 of the measured value, and 0.6 to 1.15 for eight in ten. Most bulk selenides read about 0.7, as did Ge₂Sb₂Te₅, the best-measured film, while one laboratory's films and two Te-rich glasses mostly read high. It followed the changes among bulk Ge–Ga–Se glasses, but among like tellurides it did worse than assuming none. Other temperatures are unchecked, and many such glasses soften or crystallise below 600 K.", "at_300_k_w_per_m_k": 0.276, "along_x_y_and_z_at_300_k_w_per_m_k": [0.29, 0.296, 0.242], "by_temperature_w_per_m_k": {"100 K": 0.207, "150 K": 0.241, "200 K": 0.26, "250 K": 0.27, "300 K": 0.276, "400 K": 0.283, "500 K": 0.287, "600 K": 0.289}}, "dielectric_response": {"method": "Perturbation theory in r²SCAN+rVV10 by our DFT code, on one shifted k-point, with the ions' part from the harmonic modes at Γ. One soft mode can dominate that part in a cell.", "known_error": "These weren't checked against measurements, and defect levels in a quenched cell's gap can inflate them. In 99 chalcogenide cells the electronic constant was a median 6% above that of a method in VASP, and the static one 9%. In this cell, the program warned that the k-points may be too few for this response.", "electronic_dielectric_constant": 9.97, "static_dielectric_constant": 11.9, "mean_born_charges_e": {"Ge": 0.59, "Se": -1.55, "Si": 0.69}}, "run_times": ["r²SCAN+rVV10 relaxation, perturbation theory with a field and Allen–Feldman sums in our DFT code (100 atoms): 605 s on 16 vCPUs (AMD EPYC)."]}